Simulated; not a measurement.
{"formula": "Rb3NaCe2S6", "space_group": "C2/m", "property": "refractive index and optical absorption", "method": {"name": "r²SCAN+rVV10 by independent particles, moved to HSE06's gap, without excitons, local fields, phonons or spin–orbit coupling", "program": "dft", "known_error": "In our tests on 54 crystals with direct gaps over 1.2 eV, it missed the refractive index measured below the gap by 3% on average, while Abbe numbers were about a quarter too high, and absorption near the edge was often only half the measured."}, "notes": ["r²SCAN+rVV10 misplaces the f levels of Ce, so the transitions from or to them are unreliable.", "The onsets share the error of HSE06's gap. In our three tests on gaps that end in an empty f level, HSE06 without spin–orbit coupling lay 0 to 1.1 eV above the measured optical gap.", "Coordinates of k are in the reciprocal axes of the conventional cell.", "The remaining notes are on the crystal's structure and ground state.", "r²SCAN leaves the 4f electron of trivalent Ce at the Fermi level, which can make an insulator a metal. A partly filled 4f shell has several states in r²SCAN, and a calculation can end in one that is up to 0.1 eV per atom above the lowest.", "The gap in r²SCAN+rVV10 is typically 20 to 30% too narrow, by our tests."], "caution": "Some of these results are doubtful; see the notes after them.", "structure": {"cell": {"a": 7.185, "b": 12.437, "c": 7.908, "beta": 107.41}, "sites": [["Rb", "2a", 0, 0, 0], ["Rb", "4g", 0, 0.3439, 0], ["Na", "2d", 0, 0.5, 0.5], ["Ce", "4h", 0, 0.1674, 0.5], ["S", "4i", 0.2081, 0, 0.6915], ["S", "8j", 0.245, 0.3207, 0.6976]], "relaxed_in": "r²SCAN+rVV10", "starting_structure": "a calculated one from the Alexandria database"}, "values": {"refractive_index_at_long_wavelengths": 2.23, "electronic_permittivity": 4.99, "refractive_index_at_589_nm": 2.49, "refractive_index_at_589_nm_by_polarisation": {"perpendicular to the ab plane": 2.28, "along b": 2.58, "along a": 2.58}, "birefringence_at_long_wavelengths": 0.162, "birefringence_at_589_nm": 0.298, "abbe_number": null, "onset_of_direct_absorption_at_1_per_μm_eV": 2.6, "onset_above_band_gap_eV": 0.13, "onset_of_direct_absorption_at_10_per_μm_eV": 2.67, "direct_absorption_at_589_nm_per_μm": 0, "efficiency_of_an_ideal_solar_cell_0.5_μm_thick_by_direct_absorption_percent": 10.3}, "ground_state": {"method": "r²SCAN+rVV10", "program": "dft", "energy_above_hull_meV_per_atom": 0, "magnetic_order": "none"}, "notes_on_the_results": {"notes": ["Every transition is moved up by 0.98 eV, which makes the least direct gap 2.54 eV, as in HSE06. The band gap in HSE06 is 2.47 eV, and without phonons nothing is absorbed between the two.", "The transition across r²SCAN+rVV10's least direct gap, at the zone-boundary point k = (0.5, 0.5, 0), is forbidden or nearly so: its Kane energy 2|p|²/m is under 0.01 eV. The first transition at that point whose mean Kane energy is 1 eV or more lies 2.91 eV higher.", "The polarisations' onsets lie close together: their spread, from where one reaches 1 per μm to where all do, is 0.07 eV.", "Up to 10 eV, the mean ε₂, smoothed by 0.1 eV, has 5 peaks, of which the lowest in energy and the most prominent are 5.1 at 2.9 eV, 3.7 at 4.7 eV, 3.5 at 5.5 eV and 5.6 at 8.5 eV.", "The mean index rises by 0.4774 from 656 to 486 nm, for an Abbe number of 3.1, which doesn't count, since the crystal absorbs at or near those wavelengths.", "Sunlight (AM1.5G) offers 6.6 mA/cm² above the band gap of 2.47 eV, of which a film 500 nm thick on a mirror, with no reflection at its front, absorbs 5.2 by direct transitions. With only the radiative loss of a perfect absorber with that gap, a film's efficiency would be 10.3%.", "Spin–orbit coupling, which is left out, narrows the band gap by 0.08 eV, and may move the onsets by as much.", "The remaining notes are on the crystal's structure and ground state.", "Its Ce comes out tetravalent, with no moment, which is doubtful in a compound without N, O, F or Cl: in our tests Ce was trivalent in all 30 such compounds that had a gap and a measured structure, though most of their formulas ask for that. So the real crystal, if it exists, may have moments on Ce, and then a narrower gap or none, whatever the method's usual error."]}, "run_times": {"this_property": ["HSE06 single point with band energies (12 atoms, 30 k-points, bands at 5 k-points): 3.1 min on 16 vCPUs (Intel Xeon).", "r²SCAN+rVV10 single point with independent-particle optics (12 atoms, 60 k-points, 30-point k-mesh for the optics, 133 bands, k·p interpolation between the k-points): 2.1 min on 4 vCPUs (Intel Xeon).", "r²SCAN+rVV10 single point with independent-particle optics (12 atoms, 60 k-points, 1 k-point for the optics, 47 empty bands): 75 s on 4 vCPUs (Intel Xeon).", "Together these used 63 vCPU-minutes."]}}